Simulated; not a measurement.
{"formula": "Ca8Mg2Ni", "space_group": "C2/m", "property": "orbital make-up of the electronic states", "method": {"name": "r²SCAN, with Löwdin's projections of the states", "program": "our DFT code", "known_error": "In our tests on 61 crystals, our DFT code and VASP agreed within 0.05 eV on a centre and 1 point on a share nine times in ten, but another choice of orbitals often changes a share by 10 to 60% of itself, and typically moves a centre by 0.1 eV, or by 0.3 for an early metal's d and 0.7 for a metal's p."}, "notes": ["Our DFT code projects the states on free atoms' orbitals, made orthogonal by Löwdin's method, and our own script averages over energy, so counts and shares are approximate.", "A shell's centre is the mean energy of the middle 80% of its filled states, over all its element's atoms, and its marks are the means around their 10% and 90% points. Its count includes its share of the bonds, so a formally empty shell has one too.", "Energies are from the Fermi level, and states are counted down to −12 eV. A shell may have gaps between its marks, so its centre is a mean and needn't be a level. Weight in a distant band can pull a mark far out, and the centre too.", "Densities of states are of both spins, and are converged to about 5%, except beside narrow peaks and in dips. Those at the Fermi level are averaged over about 0.1 eV, so beside a steep edge they take in its tail.", "The rest of the states lies in shells that aren't named, such as most elements' outer s, or in no orbital, as between the atoms. Most metals' empty p shells aren't projected on, so their neighbours' counts and shares take in part of that weight.", "The empty d shell of Ca is projected on for the shares, and not for the counts.", "The d shell of Ca is wide enough to take in part of the neighbours' states, so its weight at the Fermi level can be too high."], "caution": "The crystal's structure or ground state is in some doubt; see the notes after the results.", "values": {"filled_shells": {"Ni 3d": {"electrons_per_atom": 9.2, "centre_eV": -1.44, "lower_mark_eV": -1.7, "upper_mark_eV": -1.1}}, "states_at_the_fermi_level_per_eV_per_atom": 0.95, "mean_states_per_eV_per_atom_in_ranges_from_the_fermi_level": {"−1.5 to 0 eV": 0.94, "−0.3 to 0 eV": 0.85, "0 to 0.3 eV": 1.05, "0 to 1.5 eV": 0.98}, "shares_at_the_fermi_level_percent": {"Ca 3d": 61, "Ni 3d": 2, "the rest": 36}, "states_at_the_fermi_level_per_eV_per_atom_of_its_element": {"Ca 3d": 0.8, "Ni 3d": 0.25}}, "structure": {"cell": {"a": 19.047, "b": 5.814, "c": 7.21, "beta": 110.61}, "sites": [["Ca", "4i", 0.0918, 0, 0.4034], ["Ca", "4i", 0.1367, 0, 0.9436], ["Ca", "4i", 0.2943, 0, 0.7258], ["Ca", "4i", 0.4867, 0, 0.2178], ["Mg", "4i", 0.3188, 0, 0.282], ["Ni", "2a", 0, 0, 0]], "relaxed_in": "r²SCAN", "starting_structure": "a calculated one from the Alexandria database"}, "ground_state": {"method": "r²SCAN", "program": "our DFT code", "energy_above_hull_meV_per_atom": 69, "magnetic_order": "ferrimagnetic", "kind_of_order_is_decided_in_this_method": false}, "notes_on_the_results": {"notes": ["Within 1.5 eV of the Fermi level the density of states, per eV and atom and averaged over about 0.1 eV, is highest (2.35) at the lower end of that range. Within 1.5 eV of the Fermi level it is lowest (0.60) at −0.95 eV.", "The remaining notes are on the crystal's structure and ground state.", "The magnetic order is undecided, since the lowest states are too close to rank with confidence. DFT often gives a metal weak moments that the real one lacks, so this one's may not be real."]}, "run_times": {"this_property": ["Our DFT code, r²SCAN single point with density of states, 4 runs (11 atoms, 1,440-point k-mesh for the density of states, spin-polarised): from 2.5 min (294 k-points) to 8.5 min (800 k-points) on 16 vCPUs (AMD EPYC), summing to 24 min.", "Of these, the runs added for the analysis of the shells (methods run: r²SCAN) used 2.7 vCPU-hours.", "Of these, the runs added for the analysis of the Fermi level (methods run: r²SCAN) used 3.7 vCPU-hours.", "A calculation may also rest on runs that weren't added for it."]}}